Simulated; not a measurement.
{"formula": "CdGeP2", "space_group": "I-42d", "property": "point defect", "of": {"defect": "interstitial P"}, "method": {"name": "HSE06 supercell at one k-point, with the atoms held where r²SCAN left them after a search in PBEsol, and corrected for its size", "program": "VASP 6.6.1, with our DFT code for the band gap and the permittivities, and pydefect 0.10.1 for the correction", "known_error": "This sort of defect wasn't checked systematically, but donors' levels deeper than 0.1 eV were 0.3 eV from measured ones on average, and anion vacancies' 0.5 eV."}, "notes": ["Charges from +3 to −3 were calculated, in a supercell of 48 atoms whose images lie 10.6 Å apart. There, at one mean-value k-point, away from Γ, VASP relaxed 24 defect structures with PBEsol, and then, with r²SCAN, the best at each charge that the defect held. A relaxation stops, often at its first step in the second functional, once it is predicted to gain under 4 meV more in the first or 8 meV in the second, and that gain is counted. One that runs out of steps may have up to 50 meV left. The size correction (after Kumagai and Oba) uses a static permittivity of 13.2 to 13.3 by axis.", "Each charge's spin was chosen in PBEsol, at a k-point that splits degenerate levels, so a higher one may be the true one. Only its likeliest places were calculated, so a lower one may have been missed. Only the nearest neighbours are listed, so longer bonds may be left out.", "The remaining notes are on the crystal's structure and ground state.", "The gap in r²SCAN is typically 20 to 30% too narrow, by our tests."], "values": {"host_band_gap_eV": 1.67, "stable_charges": [1, 0, -1], "transition_levels": [{"charges": "+1/0", "above_valence_band_eV": 0.91, "below_conduction_band_eV": 0.76}, {"charges": "0/-1", "above_valence_band_eV": 1.18, "below_conduction_band_eV": 0.49}]}, "structure": {"cell": {"a": 5.76, "c": 10.828}, "sites": [["Cd", "4a", 0, 0, 0], ["Ge", "4b", 0, 0, 0.5], ["P", "8d", 0.2834, 0.25, 0.125]], "relaxed_in": "r²SCAN", "starting_structure": "a measured one from the Crystallography Open Database"}, "ground_state": {"method": "r²SCAN", "program": "our DFT code", "energy_above_hull_meV_per_atom": 0, "magnetic_order": "none"}, "notes_on_the_results": {"notes": ["VASP then ran HSE06 on five of the defect's structures and on the perfect cell, with the atoms held. Those are the states that were stable in r²SCAN or might become so, and the hybrid hasn't tested any other charge. The valence-band top is the perfect cell's highest level, moved by r²SCAN's step from its k-point to the true top, and the gap of 1.7 eV is HSE06's by our DFT code.", "As the Fermi level rises through the gap, the defect's charge goes from +1 to 0, then −1. (+1/0) lies 0.91 eV above the valence-band top and 0.76 eV below the conduction-band bottom. (0/−1) lies 1.18 eV above the valence-band top and 0.49 eV below the conduction-band bottom.", "Counting from the valence-band top, the study from r²SCAN's energies, in the same gap, has (+1/0) at 0.82 eV; (0/−1) at 1.14 eV.", "At a charge of −1, it has 1 P at 2.11 Å and 1 Ge at 2.21 Å, and one P atom has moved 0.8 Å away from it. At a charge of 0, with one unpaired electron and 65% of the atoms' spin on two P, it has 1 P at 2.09 Å and 1 Ge at 2.25 Å, and one P atom has moved 0.8 Å away from it. At a charge of +1, it has 2 P at 2.16 to 2.21 Å and 1 Cd at 2.43 Å, and one Cd atom has moved 1.1 Å away from it."]}, "run_times": {"this_property": ["Our DFT code, r²SCAN single point (8 atoms, 75 k-points): 7 s on 4 vCPUs (Intel Xeon).", "Our DFT code, HSE06 single point with band energies (8 atoms, 75 k-points, bands at 3 k-points): 31 s on 16 vCPUs (AMD EPYC).", "Our DFT code, r²SCAN single point with band energies (8 atoms, 5×5×5 k-mesh, bands at 4 k-points): 11 s on 4 vCPUs (Intel Xeon).", "Our DFT code, r²SCAN DFPT Γ-point phonons, permittivity and Born charges with their ground state (8 atoms, 147 k-points, 256-point k-mesh for the field's response in a reduced basis): 2.2 min on 16 vCPUs (AMD EPYC).", "Our DFT code, r²SCAN DFPT permittivity and Born charges with their ground state (8 atoms, 600 k-points, 1,152-point non-uniform k-mesh for the field's response in a reduced basis): 15 min on 16 vCPUs (Intel Xeon).", "pydefect, finite-size charge corrections, 34 runs: 1 to 4 s each on 4 vCPUs, summing to 70 s.", "Its runs, timed or not, include those on the perfect crystal, and the semilocal search for the defect's structures."]}}